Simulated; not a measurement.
{"formula": "BeTe", "space_group": "F-43m", "property": "the bulk modulus, at the volume where the RPA's energy is least", "method": {"name": "the RPA on the bulk modulus, starting from the crystal as relaxed in r²SCAN", "program": "VASP 6.6.1; our DFT code", "by_quantity": ["bulk modulus: RPA"], "in_general": "Exact exchange plus correlation in the random-phase approximation (RPA), on r²SCAN's orbitals, at five volumes, without vibrations. The ground state's own method gives the curve's shape. Against measurements listed by Goldzak et al. (2022) and Levämäki et al. (2014), it missed on average by 2% for seven simple insulators, 4% for ten nonmagnetic transition metals and 7% for five soft metals. r²SCAN missed by 3, 8 and 6%. VASP gives the exchange and correlation energies, or our DFT code for a soft metal, and in a check the other repeats them. Our own scripts choose the cells, combine and extrapolate the runs, and fit the curve.", "caveats": ["The error is judged from the energies' scatter and their changes with the settings, and from the error of the volume, on which a modulus depends steeply. It leaves out the RPA's own error."]}, "notes": ["VASP calculated the energy by the RPA, with exact exchange, on r²SCAN's orbitals, at 18.53, 20.48, 22.64, 25.02 and 27.65 Å³ per atom.", "The error is judged from the energies' scatter and their changes with the settings, and from the error of the volume, on which a modulus depends steeply. It leaves out the RPA's own error. The calculations went as far as 125 k-points."], "values": {"bulk_modulus_by_the_RPA_in_GPa": 61}, "structure": {"cell": {"a": 5.658}, "sites": [["Be", "4a", 0, 0, 0], ["Te", "4c", 0.25, 0.25, 0.25]], "relaxed_in": "r²SCAN", "starting_structure": "a calculated one from the Materials Project"}, "notes_on_the_results": {"notes": ["Bulk modulus by the RPA: 61 ± 4 GPa, at zero pressure and without vibrations. That is at 22.30 Å³ per atom, where its energy is least.", "From the same cells r²SCAN gives 59 GPa, at its own 22.64 Å³ per atom, and 63 at the RPA's volume. The two methods' own moduli differ by no more than the error, so this doesn't settle which is the larger.", "At those volumes the RPA's energy lies 164, 33, 0, 53 and 171 meV per atom above the lowest of them, and r²SCAN's figures are 190, 44, 0, 39 and 147.", "r²SCAN's curve is scaled and tilted to fit the RPA's energies, which scatter about it by 1.0 meV per atom. The symmetry is kept, so nothing here tests whether the crystal is stable."], "on_the_method": {"uncertainty_of_the_calculation": {"bulk modulus": "3.4 GPa"}}}, "run_times": {"this_calculation": ["Our DFT code, r²SCAN relaxation in a fixed cell, 5 runs (2 atoms, 9×9×9 k-mesh, 1 step): 2 to 6 s each on 4 vCPUs, summing to 17 s."]}}